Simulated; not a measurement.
{"formula": "SrMn2P2", "space_group": "I4/mmm", "property": "band gap and magnetic moments under pressure", "method": {"name": "r²SCAN, from cells of slightly less and more volume with the shape and atoms relaxed, at 0 K", "program": "dft", "known_error": "In our tests of r²SCAN on nine mostly stiff crystals without moments, the gap's dE/d ln V was on average 1.0 eV from the measured one and its dE/dP 7 meV per GPa, though a soft crystal's error per GPa can be many times that, and those tests say nothing of a magnet's slopes."}, "notes": ["The remaining notes are on the crystal's structure and ground state.", "r²SCAN can choose the wrong magnetic order, or give one to a crystal that really has none."], "caution": "The crystal's structure or ground state is in some doubt; see the notes after the results.", "structure": {"cell": {"a": 3.967, "c": 12.556}, "sites": [["Sr", "2a", 0, 0, 0], ["Mn", "4d", 0, 0.5, 0.25], ["P", "4e", 0, 0, 0.3605]], "relaxed_in": "r²SCAN", "starting_structure": "a calculated one from the Open Quantum Materials Database"}, "values": {"gap_slope_with_pressure_meV_per_GPa": -44.8, "gap_slope_with_log_volume_eV": 2.45, "least_direct_gap_slope_with_log_volume_eV": 2.23, "log_moment_slope_with_log_volume": 0.47, "hydrostatic_bulk_modulus_GPa": 54.7}, "ground_state": {"method": "r²SCAN", "program": "dft", "energy_above_hull_meV_per_atom": 0, "band_gap_eV": 0.43, "magnetic_order": "antiferromagnetic"}, "notes_on_the_results": {"notes": ["With 2% less and more volume (steps of 0.02 in ln V), and the shape and atoms relaxed, in the same magnetic order, the pressure changes by +1.14 and −1.05 GPa, which is a bulk modulus of 54.7 GPa. Each 1% of volume changes a by 0.28% and c by 0.45%.", "The r²SCAN gap changes by −49 meV when squeezed and by +49 meV when stretched, so dE/d ln V is 2.45 eV and dE/dP is −44.8 meV per GPa.", "The least direct gap changes by −45 meV when squeezed and by +45 meV when stretched, so its dE/d ln V is 2.23 eV and its dE/dP is −40.7 meV per GPa.", "The integral of the spin density's size, which is 1.66 μB per atom, changes by −0.96% when squeezed and by +0.92% when stretched, so d ln m/d ln V is 0.47.", "The remaining notes are on the crystal's structure and ground state.", "Without a U, the gap in r²SCAN of a compound with moments on an open d shell can be several times too narrow."]}, "run_times": {"this_property": ["r²SCAN relaxation in a fixed cell, 5 runs (5 atoms, 400 k-points, spin-polarised): from 22 s (1 step) to 38 s (3 steps) on 4 vCPUs (AMD EPYC), summing to 2.3 min.", "r²SCAN single point with band energies, 3 runs (5 atoms, 400 k-points, spin-polarised): from 15 s to 19 s (both of those: bands at 42 k-points) on 4 vCPUs (AMD EPYC), summing to 50 s.", "Together these used 13 vCPU-minutes."]}}